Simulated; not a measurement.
{"formula": "PdSe2", "space_group": "Pbca", "property": "an insulator's band gap by Slater's half-occupation idea, a semilocal stand-in for GW", "method": {"name": "the DFT-1/2 method, starting from the crystal as relaxed in r²SCAN+rVV10", "program": "VASP 6.6.1; Quantum ESPRESSO 7.5 for the free atoms' tabulated potentials", "run_in": "PBEsol-1/2", "in_general": "Ferreira, Marques and Teles's method (2008) adds to PBEsol the change in an atom's potential on losing half an electron, cut off to give the widest gap. It is self-consistent, without spin–orbit coupling. Against Tran and Blaha's measured gaps (2017), ours average 0.3 eV too wide for 32 semiconductors (at worst 1.0), and too narrow for five wide-gap oxides (0.5), seven wide-gap halides (1.0), and copper(I) oxide and halides (0.9). Quantum ESPRESSO's atomic code gives that change in the potential, and VASP the levels. Our own scripts trim the change, add it to the PAW data, choose the shells and radii, and find the band edges.", "caveats": ["Its base functional and its rule for d shells were kept here partly because the alternatives overshot measured gaps further, and this crystal may have been among those compared."]}, "caution": "Some of these results are doubtful; see the notes after them.", "values": {"band_gap_in_PBEsol-1/2_in_eV": 0.1, "excess_of_the_least_direct_gap_over_the_band_gap_in_PBEsol-1/2_in_eV": 0.59}, "structure": {"cell": {"a": 5.772, "b": 5.898, "c": 7.707}, "sites": [["Pd", "4a", 0, 0, 0], ["Se", "8c", 0.1116, 0.1186, 0.4063]], "relaxed_in": "r²SCAN+rVV10", "starting_structure": "a measured one from the Crystallography Open Database"}, "notes_on_the_results": {"notes": ["Band gap in PBEsol-1/2, by VASP, on the structure that r²SCAN+rVV10 gave: 0.10 eV, indirect, from Γ to a point near k = (0.37, 0.44, 0.03). The least direct gap is 0.68 eV, at a point near k = (0.32, 0.37, 0). The crystal's ground state gave it no gap, and this method can open one in a real semimetal too, since it overshoots most semiconductors' gaps and leaves out spin–orbit coupling. In our tests it gave two of four real semimetals about 0.6 eV. Here k is in the reciprocal axes of the conventional cell.", "In plain PBEsol, the valence top's projection on the atoms' orbitals is 48% Pd d and 45% Se p. Half an electron was taken from Pd 4d. A quarter of an electron was taken from Se 4p, since its atoms are bonded to corrected atoms and share the hole with them.", "The radii were scanned on a coarser k-mesh, where plain PBEsol gives no gap, and its bands overlap by at least 0.18 eV. With Pd 4d's potential cut off at 1.68, 1.96 and 2.30 Å, the gap is 0.04, 0.10 and 0.03 eV, against 0.00 without it, so 1.96 Å was taken. With Se 4p's potential cut off at 1.34, 1.56 and 1.83 Å, the gap is 0.08, 0.10 and 0.07 eV, against 0.03 without it, so 1.54 Å was taken, at the peak of a curve through those.", "With the correction, the projection is 50% Se p and 40% Pd d at the valence top, and 50% Pd d and 39% Se p at the conduction bottom. Both edges have much Se p in them. The correction lowers all of a shell's orbitals alike, so the method is unreliable for such a gap.", "Band gap in r²SCAN+rVV10 itself, by our DFT code in the ground state: none, or under 0.05 eV, as the valence and conduction bands touch or nearly do. The valence bands' top is at Γ, and the conduction bands' bottom at a point near k = (0.36, 0.44, 0)."], "on_the_method": {"caveats": ["With the correction, the projection is 50% Se p and 40% Pd d at the valence top, and 50% Pd d and 39% Se p at the conduction bottom. Both edges have much Se p in them. The correction lowers all of a shell's orbitals alike, so the method is unreliable for such a gap.", "The crystal's ground state gave it no gap, and this method can open one in a real semimetal too, since it overshoots most semiconductors' gaps and leaves out spin–orbit coupling. In our tests it gave two of four real semimetals about 0.6 eV."]}}, "run_times": {"this_calculation": ["VASP, PBEsol-1/2 ground state and band-edge search, with the coarser runs that choose the correction (12 atoms, 96 k-points): 17 min on 16 vCPUs (AMD EPYC)."]}}